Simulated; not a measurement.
{"formula": "GeS", "space_group": "P4/nmm", "property": "spin–orbit splittings at the band edges", "method": {"name": "r²SCAN with spin–orbit coupling", "program": "dft", "known_error": "In our tests on 11 semiconductors with no atom heavier than tellurium, r²SCAN's split-off energies were typically 5% under the measured ones (in Carrier and Wei, arXiv:cond-mat/0403409), while its gaps are usually too narrow, and its spin splittings have had only one test against measurement (Sakano et al., arXiv:1205.3005)."}, "notes": ["The bands, and so the gap, were made self-consistent with spin–orbit coupling, with no atom moved.", "The crystal has an inversion, which with time reversal keeps every level twofold, so no band's spins are split.", "Coordinates of k are in the reciprocal axes of the conventional cell."], "caution": "The crystal's structure or ground state is in some doubt; see the notes after the results.", "values": {"r²SCAN_gap_without_the_coupling_eV": 0.88, "r²SCAN_gap_with_the_coupling_eV": 0.86, "valence_top_at": "near k = (0.42, 0, 0.49)", "conduction_bottom_at": "near k = (0.42, 0, 0.5)", "valence_spin_splitting_meV": 0, "valence_spin_splitting_coefficient_α_eV_Å": 0, "conduction_spin_splitting_meV": 0, "conduction_spin_splitting_coefficient_α_eV_Å": 0}, "measured": ["Measured on GeS (Pnma): band gap 1.8 eV (300 K).", "Measured on GeS (Pnma): band gap 1.77 eV (298 K).", "Measured on GeS (orthorhombic layered alpha-GeS, Pnma): band gap 1.56 eV (300 K, optical absorption)."], "structure": {"origin_choice": 2, "cell": {"a": 3.836, "c": 5.617}, "sites": [["Ge", "2c", 0.25, 0.25, 0.2139], ["S", "2c", 0.25, 0.25, 0.7858]], "relaxed_in": "r²SCAN+rVV10", "starting_structure": "a guess, made by putting other elements into another crystal's structure, and relaxing or resizing it with learned potentials"}, "ground_state": {"method": "r²SCAN+rVV10", "program": "dft", "energy_above_hull_meV_per_atom": 110, "magnetic_order": "none"}, "notes_on_the_results": {"notes": ["Without the coupling, neither edge is a threefold level that lies clear of the other bands, so no split-off energy is given.", "The remaining notes are on the crystal's structure and ground state.", "Another structure of this formula, a measured one (COD 2107064) in space group Pnma, lies 90 meV per atom below the crystal.", "At its size, the gap in r²SCAN+rVV10 is typically 20 to 40% too narrow, by our tests, and can be under half the real one."]}, "run_times": {"this_property": ["r²SCAN single point, 2 runs (4 atoms): 4 s (100 k-points) and 6 s (490 k-points) on 4 vCPUs (AMD EPYC).", "r²SCAN single point with band energies, 4 runs (4 atoms, 256 k-points): from 5 s (bands at 23 k-points) to 7 s (bands at 158 k-points) on 4 vCPUs (AMD EPYC), summing to 22 s.", "r²SCAN+SOC single point with band energies (4 atoms, 245 k-points, with a search for the band edges over many further k-points): 5 s on 16 vCPUs (AMD EPYC).", "Together these used 3.5 vCPU-minutes."]}}